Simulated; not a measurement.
{"formula": "Sc3FeAg", "space_group": "P2_1/m", "property": "Bader charges", "method": {"name": "r²SCAN, with Bader's analysis of the density", "program": "our DFT code", "known_error": "In our tests on over 100 crystals, our DFT code's and VASP's mean charges of an element differed by 0.01 e in the median, and by about 0.3 e at most, in perchlorates, where our DFT code's match a calculation with all the electrons."}, "notes": ["Sites are numbered by element in the order of the structure's list, and are given only where an element's atoms differ by 0.05 e or more.", "A Bader charge is not an oxidation state: in a salt it's usually smaller, and in an alloy it also counts how the atoms share the space.", "Our own script averages the atoms' charges, and gives any maximum of the density on a bond between two like atoms of a non-metal or metalloid to those atoms.", "Electrons between the atoms, as in an electride, count as an atom's unless the density has a maximum there.", "The remaining notes are on the crystal's structure and ground state.", "r²SCAN puts the magnetic metals Cr, Fe and Co too low in energy beside many of their compounds, so one that has been made can seem unstable, most of all where that element is among its competing phases.", "r²SCAN can give a metal moments that are too large, or that the real one lacks, and can choose the wrong order."], "structure": {"cell": {"a": 7.938, "b": 3.377, "c": 8.059, "beta": 109.1}, "sites": [["Sc", "2e", 0.0849, 0.25, 0.3344], ["Sc", "2e", 0.2854, 0.25, 0.9405], ["Sc", "2e", 0.5736, 0.25, 0.6859], ["Fe", "2e", 0.9057, 0.25, 0.9281], ["Ag", "2e", 0.7212, 0.25, 0.3571]], "relaxed_in": "r²SCAN", "starting_structure": "a calculated one from the Alexandria database"}, "values": {"mean_charges_e": {"Sc": 1.3, "Fe": -1.73, "Ag": -2.16}, "charges_of_unlike_sites_e": {"Sc1": 1.4, "Sc2": 1.33, "Sc3": 1.16}, "mean_basin_volumes_Å3": {"Sc": 14.2, "Fe": 24.4, "Ag": 35.0}}, "ground_state": {"method": "r²SCAN", "program": "our DFT code", "energy_above_hull_meV_per_atom": 84, "magnetic_order": "ferrimagnetic"}, "run_times": {"this_property": ["Our DFT code, r²SCAN single point with Bader charges (10 atoms, 528 k-points, spin-polarised): 11 min on 16 vCPUs (AMD EPYC)."]}}